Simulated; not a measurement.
{"material": "HfS₂ on MoSi₂N₄", "family": "stacked monolayers of unlike semiconductors", "design": {"first": "MoSi2N4", "second": "HfS2"}, "what": "The band offsets of one monolayer on another. The barrier for an electron is the second sheet's conduction edge less the first's, and for a hole the first's valence edge less the second's. Where a sheet's two faces are of different elements, the one named last faces the other sheet. A polar sheet's free structure may be given either way up. No sheet's stability was tested. Structures are Cartesian, in Å.", "method": "Each free sheet is relaxed in r²SCAN+rVV10 within its structure type, after a rough relaxation in PBEsol. Its band edges against the vacuum are HSE06's, with r²SCAN's shift by spin–orbit coupling. A slightly strained common cell, relaxed in r²SCAN+rVV10, adds the dipole that joining makes. It stands for a twisted or incommensurate stack, on which the spacing and binding depend. The sheets' mixing of states and screening of each other are left out, as are excitons, and an alloy is one ordered cell. All is in VASP, without spin polarisation.", "check_against_measurements": {"summary": "No barrier for electrons was scored against a measurement in this family. Five between dichalcogenides of Mo, W or Pt were missed by 0.07 eV on average (Baranowski 2017, Li 2021, Catanzaro 2023, Zhao 2024, Zhang 2025). The one that was found for another sheet, from MoS₂ into BN, is converted from two measurements for holes that disagree (Xing 2020, Huberich 2026), and the calculation is 1.3 eV under their mean. The barrier for holes failed its check, mostly through doubtful measurements that it missed by up to 2.8 eV, as from WSe₂ into SnS₂ (Zribi 2019). It was 0.4 to 0.5 eV too small into BN from three dichalcogenides (Ulstrup 2019, Sushko 2020, Magorrian 2022), and 0.4 too large from MoSe₂ into PbI₂ (Xiao 2020). From WS₂ into GaS it is 0.97 eV, against 0.58 for stoichiometric GaS and 0.92 for a sulphur-poor film (Lu 2021). The least change below is a guess from those misses. No binding energy was checked.", "properties": {"barrier for electrons": {"bar": "unchecked", "least_change_taken_as_resolved": "0.6 eV"}}, "failed": {"barrier for holes": "an error in a change of 1.12 eV, against a bar of 0.35 and 1.07 for predicting no change, mostly through three doubtful measurements among nine"}}, "first": {"name": "MoSi2N4", "formula": "MoSi2N4", "structure_type": "seven planes, like MoSi₂N₄", "edges_against_the_facing_vacuum_eV": {"r2SCAN": {"valence": -5.444, "conduction": -3.516}, "HSE06": {"valence": -5.892, "conduction": -3.493}, "HSE06_with_spin_orbit_shift": {"valence": -5.893, "conduction": -3.497}}, "edges_in_this_cell's_zone": ["Γ", "K"], "gap_eV": 2.396, "least_direct_gap_eV": 2.538, "vacuum_rise_from_far_to_facing_side_eV": -0.0, "before_relaxing": {"symbols": ["N", "Si", "N", "Mo", "N", "Si", "N"], "cell": [[2.9484, 0.0, 0.0], [-1.4742, 2.553389, 0.0], [0.0, 0.0, 21.283563]], "positions": [[1.4742, 0.85113, 7.0], [0.0, 1.70226, 7.643982], [0.0, 1.70226, 9.463982], [0.0, 0.0, 10.641782], [0.0, 1.70226, 11.819581], [0.0, 1.70226, 13.639581], [1.4742, 0.85113, 14.283563]]}, "relaxed": {"symbols": ["N", "Si", "N", "Mo", "N", "Si", "N"], "cell": [[2.891217, 0.0, 0.0], [-1.445609, 2.503867, 0.0], [0.0, 0.0, 20.957404]], "positions": [[1.445609, 0.834622, 7.0], [0.0, 1.669245, 7.495911], [0.0, 1.669245, 9.231317], [0.0, -0.0, 10.478702], [0.0, 1.669245, 11.726088], [0.0, 1.669245, 13.461494], [1.445609, 0.834622, 13.957404]]}}, "second": {"name": "HfS2", "formula": "HfS2", "structure_type": "octahedra, like CdI₂", "edges_against_the_facing_vacuum_eV": {"r2SCAN": {"valence": -6.692, "conduction": -5.065}, "HSE06": {"valence": -6.999, "conduction": -4.911}, "HSE06_with_spin_orbit_shift": {"valence": -6.925, "conduction": -4.918}}, "edges_in_this_cell's_zone": ["Γ", "M"], "gap_eV": 2.007, "least_direct_gap_eV": 2.883, "vacuum_rise_from_far_to_facing_side_eV": 0.0, "before_relaxing": {"symbols": ["S", "Hf", "S"], "cell": [[3.6465, 0.0, 0.0], [-1.82325, 3.157962, 0.0], [0.0, 0.0, 16.877623]], "positions": [[-0.0, 2.105308, 7.0], [0.0, 0.0, 8.438812], [1.82325, 1.052654, 9.877623]]}, "relaxed": {"symbols": ["S", "Hf", "S"], "cell": [[3.628752, 0.0, 0.0], [-1.814376, 3.142591, 0.0], [0.0, 0.0, 16.875097]], "positions": [[-0.0, 2.095061, 7.0], [-0.0, 0.0, 8.437548], [1.814376, 1.04753, 9.875097]]}}, "alignment": "type II, with electrons in HfS₂ and holes in MoSi₂N₄, 1.08 eV apart", "barriers_from_first_into_second_eV": {"electron": -1.318, "hole": 0.929}, "stack": {"principal_strains": [[-0.0253, -0.0253], [0.0274, 0.0274]], "spacing_A": 3.298, "rigid_binding_meV_per_A2": 16.78, "rise_of_second_sheet_by_the_dipole_eV": 0.102, "before_relaxing": {"symbols": ["N", "Si", "N", "Mo", "N", "Si", "N", "N", "Si", "N", "Mo", "N", "Si", "N", "N", "Si", "N", "Mo", "N", "Si", "N", "N", "Si", "N", "Mo", "N", "Si", "N", "N", "Si", "N", "Mo", "N", "Si", "N", "N", "Si", "N", "Mo", "N", "Si", "N", "N", "Si", "N", "Mo", "N", "Si", "N", "S", "Hf", "S", "S", "Hf", "S", "S", "Hf", "S", "S", "Hf", "S"], "cell": [[7.456047, 0.0, 0.0], [-3.728023, 6.457127, 0.0], [0.0, 0.0, 27.027501]], "positions": [[3.728024, 2.152376, 7.0], [3.195449, 0.614965, 7.495911], [3.195449, 0.614965, 9.231317], [4.793173, 0.922447, 10.478702], [3.195449, 0.614965, 11.726088], [3.195449, 0.614965, 13.461494], [3.728024, 2.152376, 13.957404], [3.19545, 4.919717, 7.0], [2.662874, 3.382305, 7.495911], [2.662874, 3.382305, 9.231317], [4.260599, 3.689787, 10.478702], [2.662874, 3.382305, 11.726088], [2.662874, 3.382305, 13.461494], [3.19545, 4.919717, 13.957404], [1.06515, 3.074823, 7.0], [0.532575, 1.537412, 7.495911], [0.532575, 1.537412, 9.231317], [2.130299, 1.844894, 10.478702], [0.532575, 1.537412, 11.726088], [0.532575, 1.537412, 13.461494], [1.06515, 3.074823, 13.957404], [6.390898, 1.22993, 7.0], [2.1303, 6.149645, 7.495911], [2.1303, 6.149645, 9.231317], [0.0, 0.0, 10.478702], [2.1303, 6.149645, 11.726088], [2.1303, 6.149645, 13.461494], [6.390898, 1.22993, 13.957404], [0.532576, 5.842163, 7.0], [0.0, 4.304752, 7.495911], [0.0, 4.304752, 9.231317], [1.597725, 4.612234, 10.478702], [0.0, 4.304752, 11.726088], [0.0, 4.304752, 13.461494], [0.532576, 5.842163, 13.957404], [-1.597724, 3.99727, 7.0], [5.325748, 2.459858, 7.495911], [5.325748, 2.459858, 9.231317], [-0.532574, 2.76734, 10.478702], [5.325748, 2.459858, 11.726088], [5.325748, 2.459858, 13.461494], [-1.597724, 3.99727, 13.957404], [1.597725, 0.307483, 7.0], [-2.662874, 5.227199, 7.495911], [-2.662874, 5.227199, 9.231317], [-1.065149, 5.534681, 10.478702], [-2.662874, 5.227199, 11.726088], [-2.662874, 5.227199, 13.461494], [1.597725, 0.307483, 13.957404], [0.310001, 2.322376, 20.027501], [-1.554011, 3.398564, 18.589953], [5.902035, 1.246188, 17.152404], [4.038024, 2.322376, 20.027501], [2.174012, 3.398564, 18.589953], [2.174012, 1.246188, 17.152404], [-1.554011, 5.550939, 20.027501], [0.31, 0.17, 18.589953], [4.038024, 4.474752, 17.152404], [2.174013, 5.550939, 20.027501], [4.038024, 0.17, 18.589953], [0.31, 4.474752, 17.152404]]}, "relaxed": {"symbols": ["N", "Si", "N", "Mo", "N", "Si", "N", "N", "Si", "N", "Mo", "N", "Si", "N", "N", "Si", "N", "Mo", "N", "Si", "N", "N", "Si", "N", "Mo", "N", "Si", "N", "N", "Si", "N", "Mo", "N", "Si", "N", "N", "Si", "N", "Mo", "N", "Si", "N", "N", "Si", "N", "Mo", "N", "Si", "N", "S", "Hf", "S", "S", "Hf", "S", "S", "Hf", "S", "S", "Hf", "S"], "cell": [[7.456047, 0.0, 0.0], [-3.728023, 6.457127, 0.0], [0.0, 0.0, 27.134801]], "positions": [[3.72844, 2.152444, 7.000313], [3.196555, 0.615116, 7.52705], [3.19616, 0.614772, 9.257965], [4.793466, 0.923041, 10.526353], [3.196399, 0.615799, 11.796649], [3.196148, 0.615535, 13.527472], [3.729144, 2.153129, 14.055753], [3.195609, 4.91943, 7.000591], [2.663047, 3.381864, 7.526917], [2.663051, 3.382317, 9.257739], [4.260716, 3.689979, 10.526468], [2.662977, 3.3816, 11.796037], [2.663078, 3.382022, 13.52668], [3.193173, 4.921033, 14.048277], [1.065441, 3.074675, 7.000077], [0.532939, 1.537267, 7.526652], [0.533152, 1.53775, 9.257545], [2.131186, 1.844908, 10.526189], [0.534562, 1.53785, 11.794052], [0.5348, 1.537028, 13.523603], [1.066052, 3.073511, 14.054144], [6.391095, 1.230526, 7.000509], [2.131033, 6.149863, 7.526682], [2.130404, 6.149756, 9.257531], [0.000581, 4.4e-05, 10.526152], [2.12986, 6.149905, 11.793467], [2.130102, 6.150923, 13.522717], [6.393393, 1.230252, 14.043502], [0.533328, 5.842314, 7.000074], [0.000373, 4.304875, 7.525951], [0.000212, 4.304984, 9.257259], [1.597698, 4.612001, 10.526557], [0.000705, 4.304818, 11.798119], [0.000628, 4.305028, 13.52992], [0.533779, 5.844016, 14.053423], [-1.597507, 3.997604, 7.0], [5.325784, 2.460512, 7.526995], [5.326165, 2.460464, 9.257855], [-0.532082, 2.767942, 10.526798], [5.325551, 2.461137, 11.795547], [5.326208, 2.460725, 13.525967], [-1.597676, 3.997331, 14.055556], [1.598682, 0.307508, 7.000654], [-2.662651, 5.227501, 7.526787], [-2.662134, 5.227204, 9.257745], [-1.064386, 5.534675, 10.527401], [-2.662513, 5.226351, 11.79587], [-2.663656, 5.226247, 13.526428], [1.597484, 0.305723, 14.050216], [0.308089, 2.32131, 20.133869], [-1.554379, 3.398151, 18.740745], [5.897779, 1.244627, 17.352949], [4.03432, 2.322226, 20.134801], [2.173788, 3.398363, 18.740056], [2.17284, 1.246973, 17.347645], [-1.557371, 5.550473, 20.134247], [0.309522, 0.169298, 18.741317], [4.038448, 4.473112, 17.34857], [2.170625, 5.549997, 20.133098], [4.036312, 0.170854, 18.740668], [0.308156, 4.472405, 17.347669]]}}, "run_times": ["r²SCAN+rVV10 relaxation of a free sheet in VASP, on 11×11 k-points (7 atoms): 274 s on 16 vCPUs (AMD EPYC).", "r²SCAN and HSE06 bands of a free sheet in VASP, on 18×18 k-points, 2 runs (3 to 7 atoms): 206 to 652 s each on 16 vCPUs (AMD EPYC, Intel Xeon).", "r²SCAN bands of a free sheet with spin–orbit coupling in VASP, on 36×36 k-points, 2 runs (3 to 7 atoms): 525 to 865 s each on 16 vCPUs (AMD EPYC).", "r²SCAN+rVV10 relaxation of a free sheet in VASP, on 9×9 k-points (3 atoms): 265 s on 16 vCPUs (Intel Xeon).", "r²SCAN+rVV10 search for the stack's spacing in VASP, on 3×3 k-points (61 atoms): 1,751 s on 16 vCPUs (AMD EPYC).", "r²SCAN+rVV10 relaxation of the stack in VASP, on 3×3 k-points (61 atoms): 1,532 s on 16 vCPUs (AMD EPYC).", "r²SCAN+rVV10 energy and dipole of the stack in VASP, on 3×3 k-points (61 atoms): 549 s on 16 vCPUs (AMD EPYC).", "r²SCAN+rVV10 energy and dipole of the stack's lower sheet in VASP, on 3×3 k-points (49 atoms): 375 s on 16 vCPUs (AMD EPYC).", "r²SCAN+rVV10 energy and dipole of the stack's upper sheet in VASP, on 3×3 k-points (12 atoms): 303 s on 16 vCPUs (Intel Xeon)."]}